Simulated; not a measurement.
{"step": "SiF4* → SiF3* + F*", "covered_by": "F*, 18 in the cell, or 14.5 a nm²", "face": "tetragonal MoSi₂(112)", "about": "Part of a network of reactions for the thermal atomic layer deposition of MoSi2 on itself. The slab was cut from the crystal at rev-vdW-DF2's lattice (a = 3.215, c = 7.867 Å), and is 8.3 Å thick, with its lowest 57% of atoms held and Si outermost. In rev-vdW-DF2 it had the lowest surface energy of 19 endings of 9 low-index faces that aren't polar, each in its smallest cell, at chemical potentials midway between those of the film's equilibria with its two neighbouring solids. In rev-vdW-DF2's tests of this slab with Cl, CO and an adatom, a finer k-mesh than the energies' moved an energy of adsorption by up to 0.02 eV (1.8%), a wider cell (where the site was the same) by 0.03 eV (2.3%), and more held layers by 0.09 eV (7.4%), where the percentages are of those energies' mean size. Its outer atoms shift off their symmetric places, in patterns that lie within 0.02 eV a cell of one another. The film is taken to be this form of the crystal, though it may grow in another, or be amorphous.", "method": "Plane-wave PAW DFT in our DFT code. rev-vdW-DF2 made the structures and vibrations, from starts that learned potentials proposed, and r²SCAN+rVV10, optB88-vdW and RPBE are single points on those structures. optB88-vdW is close kin to rev-vdW-DF2, so their agreement shows little. RPBE has no dispersion, so it binds large fragments too weakly, to the slab and to each other. A star marks what is adsorbed. Energies are electronic, with no zero-point energy unless they say so. PET-MAD ran with D3 dispersion. The slab is Mo24Si60, with its lowest 48 atoms held, in a cell of 1.24 nm² by 25 Å, with a dipole correction. Its k-mesh is 2×2 shifted for structures and 3×3 for energies, which are extrapolated from a Gaussian smearing of 0.2 eV. Each energy had a search for lower electronic states. rev-vdW-DF2's also tested for a magnet, and the other methods have spin only where it found one. In a bond or a structure the slab's atoms are marked (s) and the layer's (l), and z is from the slab's highest atom under the layer alone. Atoms count as bonded within 1.22 times the sum of their covalent radii plus 0.1 Å, and hollows of different stacking aren't told apart. Wavenumbers are with the slab held still, so by the reduced mass the stretch of a bond to one of its atoms is too low, by up to about half where that atom is much the lighter. The layer is held still too, so the stretch of a heavy atom's bond to one of its light atoms can be several times too low. The layer's copies are spectators, and whatever the equation names is added to them. Every structure has that same count, which stay whole on the slab but are arranged anew, and its energy is taken against the layer alone, as its own search arranged it, which needn't be the lowest way. What is added can squeeze the spectators into the rest of a small cell, which can cost more than on a wide face at this coverage. Only a metal atom that is added, bare or in a complex, may bond to spectators, and not if one of its ligands is their like. Any other bond to one counts as another species, and so as another step. Whether such a layer would form, or last at a process's temperature, isn't tested here. Each reactant and product is at its lowest found, in a cell of its own with the whole layer. But SiF4* was sought by landing the free molecule, so a lower form may lie behind a barrier. A path may pass through such a form, and the values still count from the given one.", "the_layer_alone_in_rev-vdW-DF2": {"copies_by_their_bonds": {"F to 1 Si": 13, "F to 1 Mo and 1 Si": 3, "F to 2 Si": 2}, "it_rebuilds_the_face": "It moves atoms of the slab by up to about 1.5 Å."}, "search": "The learned potential PET-MAD began 18 scans and 40 guesses with the bonds half made, tried tops in 144 further arrangements of the spectators, and refined the lowest. DFT tried 1 of its lowest paths, and a lower one may exist. Moves between sites, of the spectators too, are taken to be faster than the step.", "known_errors": ["Against 15 barriers of small molecules on Ru, Rh, Ir and NiAl, derived from measurements (three are those of functionals that match molecular beams, one of them RPBE), the mean absolute error was 0.41 eV (46% of the mean size) in rev-vdW-DF2, 0.50 (55%) in r²SCAN+rVV10, 0.35 (39%) in optB88-vdW and 0.16 (18%) in RPBE. On average rev-vdW-DF2 put the 7 from the gas 0.56 eV (77%) too low, the 5 splittings on the surface 0.29 eV (31%) too low and the 3 recombinations 0.28 eV (22%) too high. In rev-vdW-DF2, 29 differences between them of over 0.2 eV (0.87 on average) were 58% off, and 86% had the right sign. So rev-vdW-DF2 missed our pass mark (0.2 eV and 25%, with differences under 50% off and 85% right in sign). RPBE met it. Trends between faces are barely tested. No measured case had a halogen, a precursor or a large ligand, or was on Mo or a silicide.", "That check is of clean faces. Among spectators only two values were checked, water's binding among O on Ru and CO's barrier to burning among O on Rh (with 0.44 of a layer, against the measured 0.5), and the mean absolute error was 0.18 eV (20% of the mean size) in rev-vdW-DF2, 0.33 (37%) in r²SCAN+rVV10, 0.18 (21%) in optB88-vdW and 0.27 (30%) in RPBE. These are too few for a pass.", "A lower arrangement may exist. A fragment that is no step's reactant has seldom had such a start.", "Of 161 random states and tops on covered faces, a search twice as long from another seed found one lower by over 0.1 eV for 29 (18%), by 1.12 eV at most, and only a higher one for 25. It found one for 1 of the 2 that had none.", "In 14 random cases with no spin in the narrower cells, VASP's r²SCAN+rVV10 gave the saddles' heights over their two ends within 0.008 eV of this program's on average (1.0% of their mean size), and 0.04 eV at worst."], "outcome": "On the lowest proposed path DFT couldn't converge this step's saddle, so the barrier is only an estimate, which may be too high or too low. The top is no stationary point: DFT relaxed it with its reacting coordinates held where PET-MAD's path was highest, and with springs on any other bond within the adsorbate that was about to part. ", "top_above_the_reactants_eV": {"clean": {"rev-vdW-DF2": 0.83, "r²SCAN+rVV10": 0.91, "optB88-vdW": 0.8, "RPBE": 1.16}}, "top_above_the_free_molecule_eV": {"clean": {"rev-vdW-DF2": 0.61, "r²SCAN+rVV10": 0.65, "optB88-vdW": 0.51, "RPBE": 1.23}}, "top_above_the_products_eV": {"clean": {"rev-vdW-DF2": 1.8, "r²SCAN+rVV10": 1.93, "optB88-vdW": 1.78, "RPBE": 2.09}}, "reaction_energy_eV": {"covered": {"rev-vdW-DF2": 1.1, "r²SCAN+rVV10": 0.8, "optB88-vdW": 1.02, "RPBE": 1.93, "range": "1.13 eV, 93% of their mean size (0.30 eV without RPBE)", "signs": "agree"}, "clean": {"rev-vdW-DF2": -0.97, "r²SCAN+rVV10": -1.02, "optB88-vdW": -0.98, "RPBE": -0.93}}, "in_rev-vdW-DF2": {"apart": {"SiF4*": "no bond to the slab", "F*": "F to 2 Si", "SiF3*": "Si to 1 Si"}, "at_the_top": {"bonds_to_the_slab_Å": {"F1–Si(s)": [2.04], "Si2–Si(s)": [2.49]}, "own_bonds_Å": {"F1–Si2": 1.72, "Si2–F3": 1.67, "Si2–F4": 1.59, "Si2–F5": 1.62}, "bader_charge_e": -0.46, "bader_charges_e": {"F1": -0.85, "Si2": 2.9, "F3": -0.85, "F4": -0.83, "F5": -0.83}, "work_function_eV": {"the_layer_alone": 6.87, "with_it": 6.63}, "wavenumbers_cm-1": "72 81 97 121 144 176 213 362 370 388 418 526 607 851 881", "to_the_nearest_spectators_Å": ["F1–F(l) 2.35", "F3–F(l) 2.47", "F3–F(l) 2.70"]}}, "doubts": ["Some of these results are doubtful; see the notes after them."], "notes_on_the_results": {"doubts": ["SiF4*, with the layer, moves an atom of the slab by about 1.37 Å, so it doesn't simply lie on the face as that was cut.", "F*, with the layer, moves an atom of the slab by about 1.78 Å, so it doesn't simply lie on the face as that was cut.", "SiF3*, with the layer, moves an atom of the slab by about 1.28 Å, so it doesn't simply lie on the face as that was cut.", "In rev-vdW-DF2 1 of 5 starts of SiF3* didn't stay as they were. The lowest of those moved an atom of the surface by 2.1 Å, 0.30 eV above the given state.", "The top, with the layer, moves an atom of the slab by about 1.96 Å, so it doesn't simply lie on the face as that was cut."]}, "run_times": ["a search for a fragment's layers with the learned potential PET-MAD (113 atoms): 2,383 s on 16 vCPUs (AMD EPYC).", "anneals by molecular dynamics, and relaxations with a learned potential, and not DFT (102 atoms): 85 s on one shared H100.", "relaxations with a learned potential, and not DFT (102 atoms): 3 s on one shared H100.", "rev-vdW-DF2 relaxation of a slab in our DFT code, 5 runs (102 atoms): 80 to 128 s each on 16 vCPUs (AMD EPYC, Intel Xeon).", "rev-vdW-DF2 single point on a slab in our DFT code, with a search for lower electronic states, 3 runs (102 to 107 atoms): 19 to 229 s each on 16 vCPUs (AMD EPYC).", "a search for a fragment's poses with the learned potential PET-MAD (89 atoms): 255 s on 16 vCPUs (AMD EPYC).", "a search for a step's saddles with the learned potential PET-MAD, 2 runs (89 to 107 atoms): 950 to 3,435 s each on 16 vCPUs (AMD EPYC, Intel Xeon).", "a search for a fragment's poses among spectators with the learned potential PET-MAD (107 atoms): 551 s on 16 vCPUs (AMD EPYC).", "rev-vdW-DF2 search for a saddle and its ends in our DFT code, with the learned potential PET-MAD choosing the steps (107 atoms): 1,113 s on 16 vCPUs (AMD EPYC).", "r²SCAN+rVV10 single point on a slab in our DFT code, with a search for lower electronic states, 2 runs (102 to 107 atoms): 132 to 140 s each on 16 vCPUs (AMD EPYC).", "optB88-vdW single point on a slab in our DFT code, with a search for lower electronic states, 2 runs (102 to 107 atoms): 37 to 38 s each on 16 vCPUs (AMD EPYC).", "RPBE single point on a slab in our DFT code, with a search for lower electronic states, 2 runs (102 to 107 atoms): 23 to 79 s each on 16 vCPUs (AMD EPYC, Intel Xeon).", "rev-vdW-DF2 force constants of an adsorbate by finite differences in our DFT code (107 atoms): 422 s on 16 vCPUs (AMD EPYC)."]}